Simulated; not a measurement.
{"material": "amorphous SiO₂/largely crystalline HfO₂ with an oxide layer of 75% Th and 25% Ba", "family": "dipole layers between amorphous silica and largely crystalline hafnia", "design": {"dopant": "Th", "codopant": "Ba", "share": 25}, "added_cations_1e14_per_cm2": {"Ba": 1.81, "Th": 5.44}, "method": "Learned potentials made this structure. NEP89 quenched the two films, and PET-MAD relaxed them, and then, with every mass set to 25 u, melted the middle of the stack at 5000 K, held it at 3200 K for 4.5 ps, cooled it to 1400 K in 9 ps and then to 100 K, and relaxed it. r²SCAN at 500 eV (PAW, Γ point, dipole correction) then relaxed it for up to 12 steps, towards 0.12 eV/Å. Atoms tagged 0 stayed where the potentials put them, and those tagged 2 moved as one body. The undoped stacks' and crystalline oxides' values were calculated beforehand in the DFT code, with the same PAW files. A threshold shift is the vacuum step of a blank, which is the same stack with a layer of HfO₂, less this stack's.", "check_against_measurements": "This method missed its check: for six elements, differences between mean shifts were 0.32 V off, where 0.25 was allowed and predicting no change gives 0.44. That supports a large change's direction, and not its size. The other quantities are unchecked. No measured shift was compared for Ba. No measured shift was compared for Th.", "limits": "There is no silicon channel, gate metal or fixed charge, and the layer was put at the interface by hand. The potentials have no explicit long-range electrostatics. PET-MAD's energies favour large dipoles more than r²SCAN's do, so it probably exaggerates differences between layers. The slab's free faces can set its gap. The melt's height is fixed by an assumed volume for each oxide, which the added thickness mostly repeats.", "note": "This is one small glass. Its step scatters from glass to glass by 0.6 to 1.2 V, depending on the layer, so only the mean of many is a prediction. A state's shares are as the DFT code divides it among the atoms, and another division would give other shares.", "zero_of_the_shifts": "The blank only adds HfO₂ to HfO₂, which should shift nothing, yet its vacuum step lies 0.26 ± 0.05 V from that of the stack with no layer, for an unknown cause. So the zero of these shifts is unsure by about that much, and those from the blank were mostly more negative than the measured ones.", "threshold_shift_of_all_cells_V": {"mean": -0.793, "standard_error": 0.072, "cells": 128, "mean_from_the_stack_with_no_layer": -0.529}, "r2SCAN": {"vacuum_step_hafnia_less_silica_eV": -1.239, "slab_gap_eV": 4.151, "highest_filled_state_shares": {"Si": 0.01, "O": 0.95, "Hf": 0.02, "Th": 0.02, "Ba": 0.01}, "lowest_empty_state_shares": {"Si": 0.01, "O": 0.48, "Hf": 0.25, "Th": 0.25, "Ba": 0.01}, "threshold_shift_V": -0.614, "largest_force_left_eV_per_angstrom": 0.087, "dopants": {"Ba": {"effective_coordination_number": 6.03, "oxygen_bond_angstrom": 2.755, "share_of_its_oxygens_on_Si": 0.54, "share_of_its_oxygens_on_Hf": 0.54}, "Th": {"effective_coordination_number": 5.65, "oxygen_bond_angstrom": 2.332, "share_of_its_oxygens_on_Si": 0.44, "share_of_its_oxygens_on_Hf": 0.48}}, "Si_O_Si_bridges": 41, "oxygens_on_one_Si": 14, "O_O_bonds": 0}, "structure_from_the_learned_potentials": {"cell_angstrom": [10.5, 10.5, 30.0], "elements": "Si Si Si O O O O O Si O O O O O O O O O Si O Si O O O Si O O O O O Si O Si O O Si Si O Si Si Si O O O Si O O O Si O O Si O Si Si O O O O O O O O Si O O O Si Si O Si Si Hf O O Hf Hf O Hf O O O O O O Hf O Hf O Hf Hf O O Hf Hf O O O O Hf O O Hf O O O O Hf Hf Hf O Hf O O O O O Hf O O O O O Hf O Hf Hf O Hf O O O Hf O Hf O O O O O Hf O O O O Th Ba O Ba Th Th O O Th O O Th O O O O O O Th O O", "tags": "1010001100100101101101001010101101011000111101100110110100011001010110001221222122211212222212121222111211211122111121211121212211112222212111211111111111111111111111", "positions_angstrom": [[4.272, 8.877, 12.633], [5.356, 6.507, 6.083], [5.396, 1.925, 9.426], [4.18, 5.397, 5.922], [1.628, 4.806, 5.851], [1.114, 8.47, 8.017], [4.855, 3.182, 10.282], [6.485, 5.331, 10.71], [8.049, 5.33, 6.295], [6.78, 2.412, 8.748], [8.255, 9.284, 11.121], [6.089, 2.103, 6.231], [2.906, 4.525, 8.147], [4.956, 4.568, 12.664], [0.042, 10.028, 6.219], [9.646, 10.158, 13.164], [5.115, 7.485, 12.66], [6.75, 5.894, 5.49], [2.813, 5.635, 9.346], [3.32, 8.637, 13.95], [1.043, 8.726, 6.425], [5.642, 8.02, 9.906], [2.514, 9.02, 5.866], [9.442, 9.755, 8.551], [0.557, 1.578, 9.774], [4.476, 9.098, 7.769], [3.406, 9.2, 11.272], [7.927, 3.803, 6.804], [1.737, 0.031, 12.639], [8.487, 1.21, 7.0], [0.317, 4.608, 10.651], [1.969, 0.828, 10.145], [0.017, 8.71, 9.175], [0.428, 4.643, 12.266], [3.513, 2.834, 6.21], [5.967, 3.634, 13.566], [8.934, 0.082, 11.775], [0.571, 7.324, 5.765], [4.574, 1.642, 6.583], [4.758, 7.742, 8.603], [5.098, 4.621, 11.002], [9.872, 0.972, 10.733], [5.618, 0.803, 10.569], [7.68, 1.025, 12.25], [0.358, 5.767, 6.204], [0.707, 3.137, 10.132], [0.827, 9.051, 10.541], [5.62, 6.753, 7.666], [9.351, 6.058, 8.73], [1.363, 5.688, 10.057], [9.346, 5.013, 10.003], [4.083, 9.208, 6.189], [3.76, 5.398, 10.615], [0.794, 5.356, 13.692], [9.804, 0.37, 7.423], [9.546, 7.448, 9.519], [4.896, 7.964, 5.464], [0.142, 5.61, 7.825], [4.504, 1.344, 8.187], [9.887, 9.525, 16.363], [5.912, 6.685, 15.585], [0.369, 1.413, 8.127], [4.37, 0.25, 5.765], [5.222, 2.67, 16.29], [9.456, 5.36, 5.468], [2.188, 4.835, 14.449], [3.315, 7.041, 8.77], [2.009, 10.032, 11.138], [6.092, 0.864, 12.115], [8.207, 6.273, 7.616], [3.06, 4.377, 6.523], [7.349, 2.369, 7.212], [6.255, 7.546, 19.087], [9.733, 5.156, 24.48], [6.236, 7.963, 24.535], [8.033, 10.008, 20.416], [0.986, 9.114, 24.104], [9.735, 10.406, 24.481], [7.984, 3.864, 24.109], [0.843, 6.888, 18.816], [0.985, 7.645, 22.714], [0.983, 5.12, 22.522], [2.734, 5.157, 24.475], [2.694, 8.984, 20.215], [6.286, 8.904, 20.589], [2.735, 1.281, 23.005], [4.619, 8.78, 18.592], [7.987, 9.114, 24.108], [6.232, 2.714, 24.536], [6.234, 1.278, 23.01], [0.984, 3.865, 24.103], [7.982, 2.393, 22.722], [2.562, 3.912, 20.783], [2.736, 6.531, 23.005], [8.076, 5.223, 20.328], [4.493, 10.37, 22.523], [9.718, 6.699, 16.695], [2.736, 7.967, 24.531], [4.49, 5.121, 22.524], [4.485, 3.864, 24.106], [5.006, 3.533, 19.735], [7.86, 3.301, 19.897], [1.07, 10.188, 20.323], [7.985, 7.644, 22.719], [9.435, 1.712, 17.216], [8.134, 7.123, 13.466], [7.984, 5.117, 22.525], [2.923, 7.491, 18.649], [9.882, 8.223, 18.04], [9.485, 2.241, 19.15], [4.487, 7.645, 22.717], [9.732, 1.278, 23.008], [4.6, 6.326, 18.844], [7.869, 0.824, 18.935], [2.789, 0.94, 20.838], [6.25, 6.152, 20.841], [7.984, 10.368, 22.526], [6.268, 2.128, 19.206], [6.234, 5.155, 24.482], [9.645, 1.059, 20.865], [3.97, 3.259, 17.082], [1.102, 9.475, 18.226], [0.983, 10.37, 22.521], [0.596, 0.657, 17.025], [9.738, 7.966, 24.531], [4.457, 10.104, 20.313], [4.488, 9.114, 24.106], [0.982, 2.393, 22.714], [1.069, 5.332, 20.322], [7.664, 6.114, 18.656], [6.214, 0.965, 20.911], [9.736, 6.16, 20.912], [6.236, 6.528, 23.009], [4.485, 2.395, 22.716], [9.734, 6.529, 23.007], [6.235, 10.404, 24.484], [2.736, 10.407, 24.474], [2.411, 5.006, 18.621], [2.733, 2.717, 24.529], [2.724, 6.527, 20.809], [4.247, 5.158, 20.469], [4.614, 0.977, 18.832], [9.735, 2.716, 24.533], [0.87, 1.309, 19.041], [1.607, 0.298, 15.389], [7.161, 7.378, 11.388], [7.342, 0.095, 16.313], [6.563, 2.626, 17.217], [2.907, 2.045, 14.191], [1.013, 5.046, 16.853], [3.986, 6.492, 14.708], [10.334, 4.11, 19.181], [0.992, 6.953, 13.59], [2.86, 2.618, 18.907], [2.707, 6.929, 16.605], [5.252, 3.802, 15.032], [8.019, 5.893, 15.16], [7.447, 4.162, 13.725], [10.175, 4.913, 14.786], [5.403, 10.07, 12.828], [5.044, 1.251, 15.588], [5.576, 2.17, 12.945], [9.814, 9.054, 20.117], [0.764, 9.134, 14.209], [1.373, 2.784, 16.92], [7.856, 8.735, 18.412]]}, "structure_after_r2SCAN": {"cell_angstrom": [10.5, 10.5, 30.0], "elements": "Si Si Si O O O O O Si O O O O O O O O O Si O Si O O O Si O O O O O Si O Si O O Si Si O Si Si Si O O O Si O O O Si O O Si O Si Si O O O O O O O O Si O O O Si Si O Si Si Hf O O Hf Hf O Hf O O O O O O Hf O Hf O Hf Hf O O Hf Hf O O O O Hf O O Hf O O O O Hf Hf Hf O Hf O O O O O Hf O O O O O Hf O Hf Hf O Hf O O O Hf O Hf O O O O O Hf O O O O Th Ba O Ba Th Th O O Th O O Th O O O O O O Th O O", "tags": "1010001100100101101101001010101101011000111101100110110100011001010110001221222122211212222212121222111211211122111121211121212211112222212111211111111111111111111111", "positions_angstrom": [[4.256, 8.794, 12.563], [5.356, 6.507, 6.083], [5.396, 1.912, 9.412], [4.18, 5.397, 5.922], [1.628, 4.806, 5.851], [1.114, 8.47, 8.017], [4.853, 3.174, 10.248], [6.491, 5.332, 10.63], [8.049, 5.33, 6.295], [6.78, 2.412, 8.748], [8.29, 9.292, 11.099], [6.089, 2.103, 6.231], [2.906, 4.525, 8.147], [4.964, 4.542, 12.594], [0.042, 10.028, 6.219], [9.587, 10.23, 13.169], [5.072, 7.394, 12.586], [6.75, 5.894, 5.49], [2.806, 5.635, 9.339], [3.256, 8.541, 13.837], [1.043, 8.726, 6.425], [5.636, 8.035, 9.9], [2.514, 9.02, 5.866], [9.442, 9.755, 8.551], [0.565, 1.564, 9.759], [4.476, 9.098, 7.769], [3.407, 9.18, 11.213], [7.927, 3.803, 6.804], [1.69, -0.033, 12.598], [8.487, 1.21, 7.0], [0.31, 4.563, 10.565], [1.967, 0.794, 10.116], [0.017, 8.71, 9.175], [0.342, 4.494, 12.172], [3.513, 2.834, 6.21], [5.839, 3.504, 13.503], [8.902, 0.117, 11.759], [0.571, 7.324, 5.765], [4.574, 1.642, 6.583], [4.758, 7.742, 8.603], [5.113, 4.618, 10.94], [9.867, 1.004, 10.732], [5.577, 0.744, 10.509], [7.61, 1.034, 12.195], [0.358, 5.767, 6.204], [0.77, 3.128, 10.032], [0.816, 9.016, 10.548], [5.62, 6.753, 7.666], [9.351, 6.058, 8.73], [1.356, 5.687, 10.056], [9.336, 4.973, 9.953], [4.083, 9.208, 6.189], [3.755, 5.384, 10.602], [0.699, 5.213, 13.577], [9.804, 0.37, 7.423], [9.552, 7.44, 9.522], [4.896, 7.964, 5.464], [0.142, 5.61, 7.825], [4.504, 1.344, 8.187], [9.738, 9.296, 16.127], [5.722, 6.587, 15.548], [0.369, 1.413, 8.127], [4.37, 0.25, 5.765], [5.03, 2.56, 16.135], [9.456, 5.36, 5.468], [2.052, 4.637, 14.354], [3.315, 7.041, 8.77], [2.01, 10.003, 11.103], [6.029, 0.798, 12.054], [8.207, 6.273, 7.616], [3.06, 4.377, 6.523], [7.349, 2.369, 7.212], [5.952, 7.37, 18.748], [9.406, 4.926, 24.218], [5.909, 7.733, 24.274], [7.742, 9.805, 20.137], [0.659, 8.884, 23.842], [9.408, 10.176, 24.219], [7.656, 3.633, 23.847], [0.58, 6.663, 18.602], [0.658, 7.414, 22.452], [0.656, 4.89, 22.26], [2.406, 4.926, 24.214], [2.439, 8.76, 20.047], [6.002, 8.692, 20.286], [2.408, 1.05, 22.744], [4.308, 8.627, 18.324], [7.66, 8.883, 23.847], [5.904, 2.483, 24.274], [5.907, 1.047, 22.749], [0.657, 3.634, 23.842], [7.655, 2.162, 22.46], [2.256, 3.685, 20.564], [2.408, 6.3, 22.744], [7.705, 5.029, 20.068], [4.166, 10.139, 22.261], [9.486, 6.464, 16.551], [2.408, 7.736, 24.269], [4.163, 4.89, 22.262], [4.158, 3.634, 23.844], [4.726, 3.329, 19.554], [7.616, 3.104, 19.652], [0.806, 9.942, 20.105], [7.658, 7.413, 22.458], [9.216, 1.482, 16.952], [8.03, 7.004, 13.449], [7.657, 4.887, 22.264], [2.606, 7.346, 18.411], [9.647, 8.02, 17.817], [9.215, 2.021, 18.885], [4.16, 7.414, 22.456], [9.405, 1.048, 22.747], [4.292, 6.181, 18.588], [7.58, 0.627, 18.66], [2.488, 0.723, 20.591], [5.923, 5.976, 20.571], [7.657, 10.138, 22.264], [5.998, 1.944, 18.989], [5.907, 4.924, 24.221], [9.324, 0.849, 20.61], [3.733, 3.05, 16.91], [0.932, 9.204, 18.02], [0.656, 10.139, 22.26], [0.404, 0.43, 16.82], [9.411, 7.736, 24.27], [4.188, 9.893, 20.057], [4.161, 8.884, 23.845], [0.655, 2.163, 22.453], [0.763, 5.105, 20.085], [7.308, 5.862, 18.356], [5.934, 0.739, 20.658], [9.397, 5.91, 20.631], [5.909, 6.298, 22.748], [4.158, 2.164, 22.455], [9.407, 6.299, 22.746], [5.908, 10.174, 24.223], [2.409, 10.176, 24.213], [2.209, 4.807, 18.436], [2.406, 2.486, 24.268], [2.398, 6.306, 20.589], [3.935, 4.984, 20.186], [4.334, 0.802, 18.608], [9.408, 2.486, 24.271], [0.584, 1.046, 18.816], [1.572, 0.02, 15.318], [7.152, 7.382, 11.375], [7.22, 0.016, 15.965], [6.366, 2.547, 17.058], [2.691, 1.93, 14.157], [0.844, 4.817, 16.66], [3.842, 6.378, 14.561], [10.164, 3.834, 18.872], [1.01, 6.786, 13.43], [2.583, 2.388, 18.737], [2.433, 6.76, 16.389], [5.054, 3.731, 14.924], [7.813, 5.714, 15.126], [7.343, 3.912, 13.755], [10.033, 4.819, 14.634], [5.433, 9.949, 12.755], [4.926, 1.154, 15.392], [5.411, 2.071, 12.856], [9.541, 8.852, 19.857], [0.674, 8.973, 14.045], [1.177, 2.522, 16.697], [7.618, 8.522, 18.137]]}, "run_times": ["melt and quench of 2 cells with the learned potential PET-MAD, 64 runs (166 atoms): 2,287 to 4,981 s each on 4 vCPUs (AMD EPYC, Intel Xeon).", "r²SCAN relaxation, 128 runs (166 atoms): 161 to 1,592 s each on 16 vCPUs (AMD EPYC, Intel Xeon).", "HSE06 single point, 4 runs (166 atoms): 442 to 631 s each on 16 vCPUs (AMD EPYC)."]}